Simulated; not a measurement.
{"formula": "Mg2SnBr6", "space_group": "P-31m", "property": "band gap", "method": {"name": "HSE06, without phonons or spin–orbit coupling, but for the values that name the coupling", "program": "dft", "known_error": "In our tests on 31 oxides and halides of Zn, Cd, Ga, In, Ge, Sn or Sb, HSE06's gap was nearly always narrower than the measured one, by 0.55 eV on average."}, "notes": ["The change that spin–orbit coupling makes to the gap is from HSE06 made self-consistent with it."], "structure": {"cell": {"a": 6.93, "c": 6.344}, "sites": [["Mg", "2c", "1/3", "2/3", 0], ["Sn", "1a", 0, 0, 0], ["Br", "6k", 0.3642, 0, 0.243]], "relaxed_in": "r²SCAN+rVV10", "starting_structure": "a calculated one from the Alexandria database"}, "values": {"band_gap_eV": 3.61, "gap_type": "direct", "valence_top_at": "A", "conduction_bottom_at": "A", "least_direct_gap_eV": 3.61, "band_gap_with_spin_orbit_eV": 3.55, "least_direct_gap_with_spin_orbit_eV": 3.55}, "ground_state": {"method": "r²SCAN+rVV10", "program": "dft", "energy_above_hull_meV_per_atom": 35, "band_gap_eV": 3.13, "band_gap_with_spin_orbit_eV": 3.07, "magnetic_order": "none"}, "run_times": {"this_property": ["HSE06 single point with band energies, 2 runs (9 atoms, 3×3×3 k-mesh): 10 s (bands at 1 k-point) and 21 s (bands at 4 k-points) on 16 vCPUs (Intel Xeon).", "HSE06+SOC single point with band energies (9 atoms, 3×3×3 k-mesh, bands at 1 k-point): 60 s on 16 vCPUs (Intel Xeon).", "Together these used 24 vCPU-minutes."]}}